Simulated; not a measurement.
{"formula": "Gd2CuO4", "space_group": "Cmce", "property": "a calculation that gave no result", "of": {"calculation": "magnetocrystalline anisotropy", "settings": {"functional": "r2SCAN", "self-consistent": true}}, "method": {"name": "magnetocrystalline anisotropy, for the crystal as relaxed in r²SCAN", "program": "dft"}, "notes": ["The remaining notes are on the crystal's structure and ground state.", "r²SCAN can choose the wrong magnetic order, or give one to a crystal that really has none."], "caution": "The crystal's structure or ground state is in some doubt; see the notes after the results.", "structure": {"cell": {"a": 11.949, "b": 5.494, "c": 5.493}, "sites": [["Gd", "8d", 0.3487, 0, 0], ["Cu", "4a", 0, 0, 0], ["O", "8e", 0.25, 0.2428, 0.25], ["O", "8f", 0, 0.2193, 0.7198]], "relaxed_in": "r²SCAN", "starting_structure": "a calculated one from the Open Quantum Materials Database"}, "ground_state": {"method": "r²SCAN", "program": "dft", "energy_above_hull_meV_per_atom": 0, "magnetic_order": "antiferromagnetic"}, "notes_on_the_results": {"notes": ["The anisotropy is not settled, since the spins' response to spin–orbit coupling comes out unstable. An unstable response may be the method's fault, or the calculated collinear order may be no minimum.", "The remaining notes are on the crystal's structure and ground state.", "Without a U, the gap in r²SCAN of a compound with moments on an open d shell can be several times too narrow."]}, "run_times": {"this_calculation": ["r²SCAN single point with force-theorem magnetic anisotropy, stopped by an error, 3 runs (14 atoms, 90 k-points, spin-polarised): 58 s to 2.3 min each on 16 vCPUs, summing to 4.5 min."]}}